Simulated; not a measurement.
{"formula": "EuZn13", "space_group": "Fm-3c", "property": "magnetic ordering temperature, exchange couplings and magnons", "method": {"name": "r²SCAN+U (U = 5.4 eV on Eu) linear response, with a classical Monte Carlo", "program": "The DFT code and UppASD 6.0.2"}, "notes": ["The spins are turned slightly, with all the electrons free to relax, and the energy is mapped on E = −Σ J e·e over pairs of unit vectors, so a positive J favours parallel spins.", "The Curie–Weiss temperature is much rougher than an ordering temperature, and can have the wrong sign where couplings compete.", "A coupling's neighbours are the number of such pairs that an atom of its first site has, on average.", "The remaining notes are on the crystal's structure and ground state.", "r²SCAN puts Eu's filled 4f levels too high, which narrows the gap of a compound of divalent Eu or closes it, and its volume can be 5% too small.", "r²SCAN can choose the wrong magnetic order in a metal."], "caution": "Some of these results are doubtful; see the notes after them.", "values": {"curie_temperature_K": 4.7, "mean_field_temperature_K": 5.6, "curie_weiss_temperature_K": 5.6, "model_keeps_the_order": true, "magnon_bandwidth_meV": 0.84, "mean_spins_with_what_they_induce_μB": {"Eu": 7.16}, "chief_couplings": [{"pair": "Eu–Eu", "distance_Å": 6.02, "neighbours": 6, "J_meV": 0.23}, {"pair": "Eu–Eu", "distance_Å": 8.52, "neighbours": 12, "J_meV": -0.07}, {"pair": "Eu–Eu", "distance_Å": 10.43, "neighbours": 8, "J_meV": -0.03}, {"pair": "Eu–Eu", "distance_Å": 12.04, "neighbours": 6, "J_meV": -0.03}, {"pair": "Eu–Eu", "distance_Å": 14.75, "neighbours": 24, "J_meV": 0.05}]}, "measured": ["Measured: Curie-Weiss temperature 18 K (NaZn13 type)."], "structure": {"cell": {"a": 12.045}, "sites": [["Eu", "8a", 0.25, 0.25, 0.25], ["Zn", "8b", 0, 0, 0], ["Zn", "96i", 0, 0.1202, 0.1793]], "relaxed_in": "r²SCAN", "starting_structure": "a measured one from the Crystallography Open Database"}, "ground_state": {"method": "r²SCAN", "program": "dft", "energy_above_hull_meV_per_atom": 1, "magnetic_order": "ferromagnetic"}, "notes_on_the_results": {"notes": ["Europium's couplings are weak, so they can be sensitive to the PAW data, to the U, and to the orbitals on which that acts, which here are orthogonalised pseudo-atomic ones.", "In this calculation it is a metal.", "All of one atom's couplings add up to: Eu +1.44 meV. The model fades them out between 12 and 24 Å, and each sum is of the faded ones, though the chief couplings are given whole.", "In the model this order is stable against every small turn, so no spiral, canting or other order lies lower.", "The order's stiffness depends on distant couplings, which fade out of the model between 12 and 24 Å, so the Monte Carlo's figure is rough. Couplings that oppose this order cancel 50% of those that favour it. The Monte Carlo's figure is sensitive to errors in that share.", "The magnons are from linear spin-wave theory without anisotropy, and the stiffness D of ħω = Dq² is 13 meV Å². That is an exchange stiffness A of 0.17 pJ/m. But the long waves depend too much on distant couplings for that to be given as a value. The higher magnons would be broadened by the electrons' spin flips.", "The response is on a k-mesh of 216 points, with a smearing of 0.1 eV.", "A metal's distant couplings converge slowly. In our test on 142 metals of up to 16 atoms, by the force theorem, a k-mesh 1.5 times as fine, with the couplings faded out by 36 Å, changed the mean-field temperature by a median 1%. It changed those stiffnesses and magnon speeds that we would give as values by a median 3%, and one in ten by over 14%, and it reversed the order's stability against small turns in 9 of the metals."]}, "run_times": {"this_property": ["r²SCAN+U single point (28 atoms, 4×4×4 k-mesh, spin-polarised, light settings): 29 s on 4 vCPUs (AMD EPYC).", "r²SCAN+U single point with exchange couplings (28 atoms, 6×6×6 k-mesh, spin-polarised): 2.9 min on 60 vCPUs (Intel Xeon).", "UppASD, classical Heisenberg Monte Carlo temperature scan with the model's ground state and spin waves (2 spins and 250 couplings per cell, supercells of some thousands of spins): 4.0 min on 2 vCPUs (AMD EPYC).", "Together these used 3.1 vCPU-hours."]}}